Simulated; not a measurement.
{"formula": "CaMg2SbN", "space_group": "P4/mmm", "property": "electric field gradients and quadrupole couplings", "method": {"name": "r²SCAN", "program": "dft", "known_error": "In our tests on 74 crystals, 83 quadrupole couplings of various elements lay typically 10% from the measured ones, and within 25% four times in five, though small ones can be far off."}, "notes": ["The gradients are for atoms at rest. Vzz is the tensor's principal value of largest size. A coupling is the size of eQVzz/h, for the isotope's tabulated quadrupole moment Q (Stone, IAEA, INDC(NDS)-0833, 2021).", "Spin–orbit coupling is left out, which can move the gradients at and beside Sb. In our tests it moved some heavy elements' by next to nothing, and Bi's in Bi₂Se₃ by over half.", "The remaining notes are on the crystal's structure and ground state.", "The ground state's two gaps alone don't show whether spin–orbit coupling has inverted the bands.", "With spin–orbit coupling a gap in r²SCAN is usually too narrow, unless the bands are inverted, so it needn't be nearer the real one than the gap without."], "caution": "The crystal's structure or ground state is in some doubt; see the notes after the results.", "values": {"sites": {"Ca": {"Vzz_1e21_V_per_m2": -6.87, "asymmetry": 0.0, "isotope": "43Ca", "quadrupole_coupling_size_MHz": 6.77, "highest_NQR_line_MHz": 1.45}, "Mg": {"Vzz_1e21_V_per_m2": -4.08, "asymmetry": 0.1, "isotope": "25Mg", "quadrupole_coupling_size_MHz": 19.6, "highest_NQR_line_MHz": 5.88}, "Sb": {"Vzz_1e21_V_per_m2": 18.2, "asymmetry": 0.0, "Vzz_axis": "along c", "isotope": "121Sb", "quadrupole_coupling_size_MHz": 239, "highest_NQR_line_MHz": 71.8}, "N": {"Vzz_1e21_V_per_m2": -4.24, "asymmetry": 0.0, "isotope": "14N", "quadrupole_coupling_size_MHz": 2.1, "highest_NQR_line_MHz": 1.57}}}, "structure": {"cell": {"a": 4.39, "c": 4.815}, "sites": [["Ca", "1a", 0, 0, 0], ["Mg", "2e", 0, 0.5, 0.5], ["Sb", "1c", 0.5, 0.5, 0], ["N", "1b", 0, 0, 0.5]], "relaxed_in": "r²SCAN", "starting_structure": "a calculated one from the Alexandria database"}, "ground_state": {"method": "r²SCAN", "program": "dft", "energy_above_hull_meV_per_atom": 85, "magnetic_order": "none"}, "notes_on_the_results": {"notes": ["By Löwdin's projections, Sb's p orbital along the axis of Vzz holds 1.55 electrons, and the two across it 1.52 each on average. These counts move charge from anions to cations, so they compare only between sites with like neighbours, and to about 0.03 electron. In our tests an imbalance of under 0.2 electron followed the gradient poorly.", "The remaining notes are on the crystal's structure and ground state.", "In r²SCAN, a gap as narrow as this crystal's is often half the real one, or less."]}, "run_times": {"this_property": ["r²SCAN single point with electric field gradients (5 atoms, 392 k-points): 6 s on 4 vCPUs (AMD EPYC).", "r²SCAN single point (5 atoms, 392 k-points): 7 s on 4 vCPUs (AMD EPYC).", "Together these used 52 vCPU-seconds."]}}